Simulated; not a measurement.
{"formula": "K3B6O10Br", "space_group": "R3m", "property": "point defect", "of": {"defect": "Be on B's site", "site": ["B", "9b", 0.2461, 0.7539, 0.3359]}, "method": {"name": "r²SCAN supercell at one k-point, searched from several starting structures in PBEsol, corrected for its size, and set against HSE06's band edges", "program": "VASP 6.6.1, with our DFT code for the band edges and the permittivity, and pydefect 0.10.1 for the correction", "known_error": "Twenty-four acceptors' levels were 0.26 eV from measured ones on average, and mostly too deep, and localised holes were up to 0.8 eV too deep; formation energies were 0.5 eV off for Schottky and Frenkel pairs, nearly all in halides, and a like calculation of neutral oxygen vacancies was 0.8 eV off."}, "notes": ["The remaining notes are on the crystal's structure and ground state.", "The gap in r²SCAN is typically 20 to 30% too narrow, by our tests."], "caution": "Some of these results are doubtful; see the notes after them.", "structure": {"cell": {"a": 10.114, "c": 8.859}, "sites": [["K", "9b", 0.1527, 0.8473, 0], ["B", "9b", 0.1501, 0.8499, 0.5538], ["B", "9b", 0.2461, 0.7539, 0.3359], ["O", "3a", 0, 0, 0.6624], ["O", "9b", 0.2222, 0.7778, 0.4928], ["O", "18c", 0.1002, 0.4328, 0.2572], ["Br", "3a", 0, 0, 0.2205]], "relaxed_in": "r²SCAN", "starting_structure": "a measured one from the Crystallography Open Database"}, "values": {"host_band_gap_eV": 6.65, "stable_charges": [0, -1], "further_charges_may_be_stable": true, "transition_levels": [{"charges": "0/-1", "above_valence_band_eV": 1.99, "below_conduction_band_eV": 4.67, "kind": "hole localised at the defect"}], "formation_energy_with_fermi_level_at_valence_band_top_eV": {"0": 0.83, "-1": 2.82}, "formation_energy_with_fermi_level_in_mid_gap_eV": -0.5, "growth_for_these_energies": {"favours_the_defect": "most", "chemical_potentials_from_elements_at_0_K_eV": {"Be": -4.86, "B": -5.06}, "in_equilibrium_with": ["O₂ gas at 1000 K and 1 bar", "solid KBr from the Materials Project", "solid K₂B₄O₇ from the Materials Project", "solid KBe₄(BO₃)₃"]}, "unpaired_electrons": {"0": 1, "-1": 0}, "capture_of_a_carrier": {"charge_before": 0, "captures": "electron", "zero_phonon_line_eV": 4.66, "relaxation_energy_eV": 1.26, "mean_phonon_energy_meV": 122, "huang_rhys_factor": 10.3, "classical_barrier_to_nonradiative_capture_eV": 2.31, "emission_peak_if_radiative_eV": 3.41, "emission_width_at_300_K_eV": 0.93}}, "ground_state": {"method": "r²SCAN", "program": "our DFT code", "energy_above_hull_meV_per_atom": 0, "magnetic_order": "none"}, "notes_on_the_results": {"notes": ["Charges from +3 to −1 were calculated, in a supercell of 80 atoms whose images lie 10.1 Å apart. There, at one mean-value k-point, away from Γ, VASP relaxed 15 defect structures with PBEsol, and then, with r²SCAN, the best at each charge that the defect held. A relaxation stops, often at its first step in the second functional, once it is predicted to gain under 4 meV more in the first or 8 meV in the second, and that gain is counted. One that runs out of steps may have up to 50 meV left. The size correction (after Kumagai and Oba) uses a static permittivity of 4.9 to 5.1 by axis. Of two sites it is on the one that is lowest at a charge of −1, by 0.81 eV in PBEsol. Its other charges were started only there, and on another site its levels may differ.", "Aligned by the mean electrostatic potential, HSE06's valence-band top lies 0.49 eV below r²SCAN's, and its conduction-band bottom 0.23 eV above r²SCAN's, whose gap is 5.93 eV with the supercell's settings. Unless it is said below, a deep level stays put while those edges move, so its depth changes by that edge's shift.", "At the level (0/−1) the hole is localised on a single O (one with 1 B, 1 Be and 2 K neighbours). Its energy is taken from the orbital that it empties, in the distorted cell with that orbital filled, since r²SCAN would spread it out, and moves with the valence-band top from r²SCAN to HSE06. It isn't known whether the defect can turn positive, since no starting structure put a second hole into the first one's distortion.", "At a charge of −1, it has 4 O at 1.59 to 1.66 Å, where B had 4 O at 1.45 to 1.53 Å. At a charge of 0 the defect has the localised hole. 78% of its orbital is on one O. The O's bond to B, of 1.33 Å, lengthens by 0.06 Å, its bond to Be, of 1.59 Å, lengthens by 0.12 Å, and its 2 bonds to K, of 2.70 Å, lengthen by 0.14 Å.", "At a charge of 0 the defect can capture an electron from the conduction-band bottom, which frees 4.66 eV. The atoms then move, by 2.1 amu^½ Å in mass-weighted distance, and give 1.26 eV to phonons, so the emission peaks at 3.41 eV. Of that relaxation, 0.37 eV is the correction for the cell's size, mostly for the ions' polarisation beyond it. The motion and its forces are only those within the cell. By the forces that set off that motion, the phonons' mean energy is 122 meV, and so the Huang–Rhys factor is 10. That makes the band 0.92 eV wide at half its height in the cold, and 0.93 eV at 300 K. The two states' parabolas cross 2.3 eV up, which is the classical barrier to capture without light. Any error in HSE06's gap passes into these energies. Stiff modes rule the phonons' mean energy, so the Huang–Rhys factor is a lower bound. The electron is taken from its band's edge, though by this method it first traps itself in this crystal, by 0.92 eV, which would lower the zero-phonon line by as much. In our tests in GaN, this method's emission peaks were 0.15 to 0.9 eV too low.", "By this method a hole also traps itself in the perfect crystal, by 0.72 eV, so no more than the rest of its depth binds it to the defect.", "With the Fermi level at the valence-band top, the formation energy is 2.78 eV at a charge of +1. By these runs that charge is never stable, and in a larger cell the defect may not keep it.", "Br₂ and O₂ are taken as no richer than at 1000 K and 1 bar, and all else is at 0 K. With the Fermi level less than 3.83 eV below the conduction-band bottom its energy is below zero, so it would form until it had pushed the Fermi level back.", "Only the nearest neighbours are listed, so longer bonds may be left out. HSE06 often makes so wide a gap too narrow, by a few tenths of an eV or, in the widest, by over 2 eV, so levels may lie further from one edge or both than is given, and one just inside the true gap may be missed. The edges' error also passes into the formation energies of charged states, and of those with a shallow or localised carrier."]}, "run_times": {"this_property": ["Our DFT code, r²SCAN single point (20 atoms, 54 k-points): 11 s on 4 vCPUs (AMD EPYC).", "Our DFT code, HSE06 single point (20 atoms, 3×3×3 k-mesh): 18 s on 16 vCPUs (Intel Xeon).", "Our DFT code, r²SCAN single point with band energies (20 atoms, 100 k-points, bands at 4 k-points): 15 s on 4 vCPUs (Intel Xeon).", "Our DFT code, r²SCAN DFPT Γ-point phonons, permittivity and Born charges with their ground state (20 atoms, 54 k-points, further k-points of its own for the field's response): 35 s on 16 vCPUs (AMD EPYC).", "pydefect, finite-size charge corrections, 20 runs: 2 to 3 s each on 4 vCPUs, summing to 44 s.", "Its runs, timed or not, include those on the perfect crystal, and any on an element, but not those behind its hull of competing phases."]}}